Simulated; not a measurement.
{"formula": "Mg3VO4", "space_group": "P2/c", "property": "electric field gradients and quadrupole couplings", "method": {"name": "r²SCAN+U (U = 1 eV on V)", "program": "dft", "known_error": "In our tests on 74 crystals, none a known magnet or with a U, 83 quadrupole couplings lay typically 10% from the measured ones, but small ones can be far off, and in four salts with nearly degenerate d orbitals Fe's Mössbauer splittings were mostly 1.6 to 3 times too large."}, "notes": ["The gradients are for atoms at rest. Vzz is the tensor's principal value of largest size. A coupling is the size of eQVzz/h, for the isotope's tabulated quadrupole moment Q (Stone, IAEA, INDC(NDS)-0833, 2021). A site's number counts its element's sites in the structure's order.", "The gradients are those of the magnetic state, whose order, uneven filling of the orbitals or slight distortion can give a site a gradient or an asymmetry that the structure's symmetry forbids. Where it makes a site's atoms differ, the largest is given. An NQR line leaves out the hyperfine field of that order, which would split it.", "The remaining notes are on the crystal's structure and ground state.", "In our tests on oxides, the gap in r²SCAN with a U missed measured ones by 0.5 eV on average, and was about as often too wide as too narrow.", "r²SCAN+U can choose the wrong magnetic order, or give one to a crystal that really has none."], "caution": "The crystal's structure or ground state is in some doubt; see the notes after the results.", "values": {"sites": {"Mg1": {"Vzz_1e21_V_per_m2": 0.34, "asymmetry": 0.06, "isotope": "25Mg", "quadrupole_coupling_size_MHz": 1.62, "highest_NQR_line_MHz": 0.486}, "Mg2": {"Vzz_1e21_V_per_m2": -0.51, "asymmetry": 0.52, "isotope": "25Mg", "quadrupole_coupling_size_MHz": 2.45, "highest_NQR_line_MHz": 0.702}, "Mg3": {"Vzz_1e21_V_per_m2": -0.26, "asymmetry": 0.78, "isotope": "25Mg", "quadrupole_coupling_size_MHz": 1.27, "highest_NQR_line_MHz": 0.349}, "V": {"Vzz_1e21_V_per_m2": 0.4, "asymmetry": 0.07, "Vzz_axis": "at 79° to its shortest bond (to O)", "isotope": "51V", "quadrupole_coupling_size_MHz": 0.497, "highest_NQR_line_MHz": 0.106}, "O1": {"Vzz_1e21_V_per_m2": -1.11, "asymmetry": 0.04, "isotope": "17O", "quadrupole_coupling_size_MHz": 0.687, "highest_NQR_line_MHz": 0.206}, "O2": {"Vzz_1e21_V_per_m2": 1.22, "asymmetry": 0.14, "isotope": "17O", "quadrupole_coupling_size_MHz": 0.753, "highest_NQR_line_MHz": 0.225}}}, "structure": {"cell": {"a": 5.203, "b": 5.996, "c": 5.162, "beta": 109.34}, "sites": [["Mg", "2e", 0, 0.1236, 0.25], ["Mg", "2e", 0, 0.626, 0.25], ["Mg", "2f", 0.5, 0.8769, 0.25], ["V", "2f", 0.5, 0.3792, 0.25], ["O", "4g", 0.2398, 0.3691, 0.5001], ["O", "4g", 0.2485, 0.1219, 0.9962]], "relaxed_in": "r²SCAN+U (U = 1 eV on V)", "starting_structure": "a calculated one from the Open Quantum Materials Database"}, "ground_state": {"method": "r²SCAN+U", "program": "dft", "energy_above_hull_meV_per_atom": 4, "magnetic_order": "antiferromagnetic"}, "notes_on_the_results": {"notes": ["By Löwdin's projections, V's d orbitals hold 3.70 electrons, and dxy + dx²−y² − (dxz + dyz)/2 − dz² is 0.00, with z along the axis of Vzz. These counts move charge from anions to cations, so they compare only between sites with like neighbours, and to about 0.03 electron. A positive imbalance makes Vzz more positive, but uneven p orbitals, which aren't counted, often outweigh it.", "The remaining notes are on the crystal's structure and ground state.", "The lowest calculated mixture of competing phases rests on the fitted energy of V, with which that metal's compounds are usually off by 0.1 eV for each of its atoms, and seldom by over 0.3. Alloys and other metal-rich compounds of V are left out in r²SCAN+U, and one of them might lower the mixture."]}, "run_times": {"this_property": ["r²SCAN+U single point with electric field gradients (32 atoms, 144 k-points, spin-polarised): 21 s on 16 vCPUs (AMD EPYC).", "r²SCAN+U single point (32 atoms, 144 k-points, spin-polarised): 29 s on 16 vCPUs (AMD EPYC).", "Together these used 13 vCPU-minutes."]}}